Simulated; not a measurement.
{"formula": "TaCrP", "space_group": "P4/nmm", "property": "Bader charges", "method": {"name": "r²SCAN, with Bader's analysis of the density", "program": "our DFT code", "known_error": "In our tests on over 100 crystals, our DFT code's and VASP's mean charges of an element differed by 0.01 e in the median, and by about 0.3 e at most, in perchlorates, where our DFT code's match a calculation with all the electrons."}, "notes": ["A Bader charge is not an oxidation state: in a salt it's usually smaller, and in an alloy it also counts how the atoms share the space.", "Our own script averages the atoms' charges, and gives any maximum of the density on a bond between two like atoms of a non-metal or metalloid to those atoms.", "Electrons between the atoms, as in an electride, count as an atom's unless the density has a maximum there.", "The values leave out spin–orbit coupling.", "The remaining notes are on the crystal's structure and ground state.", "r²SCAN puts the magnetic metals Cr, Fe and Co too low in energy beside many of their compounds, so one that has been made can seem unstable, most of all where that element is among its competing phases.", "r²SCAN can give a metal moments that are too large, or that the real one lacks, and can choose the wrong order."], "caution": "The crystal's structure or ground state is in some doubt; see the notes after the results.", "values": {"mean_charges_e": {"Ta": 1.17, "Cr": 0.55, "P": -1.72}, "mean_basin_volumes_Å3": {"Ta": 14.0, "Cr": 9.8, "P": 16.6}}, "structure": {"origin_choice": 2, "cell": {"a": 3.531, "c": 6.487}, "sites": [["Ta", "2c", 0.25, 0.25, 0.3521], ["Cr", "2a", 0.75, 0.25, 0], ["P", "2c", 0.25, 0.25, 0.7502]], "relaxed_in": "r²SCAN", "starting_structure": "a calculated one from the Alexandria database"}, "ground_state": {"method": "r²SCAN", "program": "our DFT code", "energy_above_hull_meV_per_atom": 66, "magnetic_order": "antiferromagnetic"}, "notes_on_the_results": {"notes": ["The remaining notes are on the crystal's structure and ground state.", "The crystal lies 66 meV per atom above another structure of this formula, one from the Materials Project in space group Pnma."]}, "run_times": {"this_property": ["Our DFT code, r²SCAN single point with Bader charges (6 atoms, 1,152 k-points, spin-polarised): 69 s on 4 vCPUs (Intel Xeon)."]}}